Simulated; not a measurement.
{"material": "amorphous SrZrO₃ on GaN", "family": "amorphous insulators on GaN and silicon carbide", "design": {"channel": "GaN", "host": "Sr", "guest": "Zr", "share": 0.5, "nitrogen": 0}, "what": "one periodic stack of amorphous SrZrO₃ and GaN(0001), with two interfaces", "formula": "Ga120Sr21Zr21H18N120O72", "method": "Quenched from the melt with the learned potential PET-MAD, and partly relaxed in r²SCAN with the channel's inner planes held. The barriers use this stack's line-up, HSE06 edges for the channel, and dielectric-dependent PBE0 edges for the vibrating glass. The channel is two mirrored halves, whose backs are capped with hydrogen and face each other across a gap.", "check_against_measurements": {"summary": "Barriers for holes were compared with 18 photoemission values from three groups, mostly of simple oxides on GaN. A change of insulator within one group's values was 0.63 eV off, against 1.03 eV for predicting no change, but among the metal oxides alone it was hardly better than predicting no change. Barriers for electrons failed the same check (1.6 eV off, no better than no change), and oxynitrides, the interface's own dipole and the other properties are unchecked.", "properties": {"barrier for holes": {"bar": "missed, with an error in a change of 0.63 eV, where 0.5 was allowed and predicting no change gives 1.03", "least_change_taken_as_resolved": "0.65 eV"}}, "failed": {"barrier for electrons": "an error in a change of 1.63 eV, against a bar of 0.50 and 1.60 for predicting no change"}}, "known_limit": "Against 12 measured cases on GaN and SiC, ten of this method's conduction edges were within about 0.8 eV, as often high as low. MgO's was about 3 eV too low, and that of an oxide of Al and Ti 1.5 eV too high. So a change in the barrier for electrons between insulators was no better than predicting none.", "caveats": ["By our own rule, a cell is partly crystallised if its cations' strongest Bragg peak is over half a perfect crystal's. Glassy ones have 0.15 to 0.4 of it, and some lie between.", "The hybrid's gaps of these glasses can miss those of real films by about 2 eV either way. Silica's is 9.9 eV against a measured 8.9 (Afanas'ev and Stesmans, 2000), and MgO's barriers on GaN are 2.3 eV for holes and 0.1 for electrons, against a measured 1.2 and 2.8 (Supardan and colleagues, 2019)."], "against_photoemission": "This very pair wasn't compared. In the check's ZrO₂ on GaN, the insulator's conduction edge over the channel's valence edge is 0.32 eV below one group's measured value, and the barrier for holes is 0.75 eV above one group's measured value. This design may miss by another amount.", "quench_ps": 13.8, "partly_crystallised": false, "strongest_bragg_peak_of_the_cations": 0.339, "barriers_ev": {"electrons": 1.84, "holes": 0.612}, "r2scan_gap_at_one_k_point_ev": 1.894, "largest_force_left_ev_angstrom": 0.093, "structure_from_learned_potential": {"lattice_angstrom": [[9.567, 5.524, 0.0], [-9.567, 5.524, 0.0], [0.0, 0.0, 48.701]], "sites_fractional": [["Ga", 0.9972, 0.4995, 0.5783], ["Ga", 0.1683, 0.8349, 0.5746], ["Ga", 0.002, 0.0023, 0.5762], ["Ga", 0.1654, 0.3342, 0.5751], ["Ga", 0.3348, 0.67, 0.5747], ["Ga", 0.3343, 0.171, 0.5738], ["Ga", 0.4981, 0.5037, 0.5741], ["Ga", 0.6694, 0.8365, 0.5757], ["Ga", 0.504, 0.0024, 0.5735], ["Ga", 0.6659, 0.3326, 0.5763], ["Ga", 0.8329, 0.666, 0.5759], ["Ga", 0.8355, 0.1679, 0.5783], ["N", 0.1648, 0.6655, 0.5636], ["N", 0.3357, 0.003, 0.5621], ["N", 0.166, 0.1681, 0.5623], ["N", 0.331, 0.5011, 0.5622], ["N", 0.5024, 0.8347, 0.5621], ["N", 0.5011, 0.337, 0.5623], ["N", 0.668, 0.6698, 0.5628], ["N", 0.8358, 0.0028, 0.5633], ["N", 0.6713, 0.1697, 0.5633], ["N", 0.8329, 0.4998, 0.5632], ["N", 0.9995, 0.834, 0.5635], ["N", 0.9991, 0.3346, 0.5636], ["Ga", 0.1656, 0.6655, 0.523], ["Ga", 0.3336, 0.0003, 0.5222], ["Ga", 0.1661, 0.1668, 0.5224], ["Ga", 0.3328, 0.4998, 0.5223], ["Ga", 0.5006, 0.8332, 0.5222], ["Ga", 0.5008, 0.3339, 0.5224], ["Ga", 0.6673, 0.6675, 0.5226], ["Ga", 0.8338, 0.001, 0.5231], ["Ga", 0.6685, 0.1678, 0.5229], ["Ga", 0.8337, 0.4999, 0.5231], ["Ga", 0.9995, 0.8335, 0.5229], ["Ga", 0.9993, 0.3335, 0.5233], ["N", 0.0, 0.5, 0.5096], ["N", 0.1667, 0.8333, 0.5096], ["N", 0.0, 0.0, 0.5096], ["N", 0.1667, 0.3333, 0.5096], ["N", 0.3333, 0.6667, 0.5096], ["N", 0.3333, 0.1667, 0.5096], ["N", 0.5, 0.5, 0.5096], ["N", 0.6667, 0.8333, 0.5096], ["N", 0.5, 0.0, 0.5096], ["N", 0.6667, 0.3333, 0.5096], ["N", 0.8333, 0.6667, 0.5096], ["N", 0.8333, 0.1667, 0.5096], ["Ga", 0.0, 0.5, 0.4695], ["Ga", 0.1667, 0.8333, 0.4695], ["Ga", 0.0, 0.0, 0.4695], ["Ga", 0.1667, 0.3333, 0.4695], ["Ga", 0.3333, 0.6667, 0.4695], ["Ga", 0.3333, 0.1667, 0.4695], ["Ga", 0.5, 0.5, 0.4695], ["Ga", 0.6667, 0.8333, 0.4695], ["Ga", 0.5, 0.0, 0.4695], ["Ga", 0.6667, 0.3333, 0.4695], ["Ga", 0.8333, 0.6667, 0.4695], ["Ga", 0.8333, 0.1667, 0.4695], ["N", 0.1667, 0.6667, 0.4563], ["N", 0.3333, 1.0, 0.4563], ["N", 0.1667, 0.1667, 0.4563], ["N", 0.3333, 0.5, 0.4563], ["N", 0.5, 0.8333, 0.4563], ["N", 0.5, 0.3333, 0.4563], ["N", 0.6667, 0.6667, 0.4563], ["N", 0.8333, 1.0, 0.4563], ["N", 0.6667, 0.1667, 0.4563], ["N", 0.8333, 0.5, 0.4563], ["N", 0.0, 0.8333, 0.4563], ["N", 1.0, 0.3333, 0.4563], ["Ga", 0.1667, 0.6667, 0.4161], ["Ga", 0.3333, 1.0, 0.4161], ["Ga", 0.1667, 0.1667, 0.4161], ["Ga", 0.3333, 0.5, 0.4161], ["Ga", 0.5, 0.8333, 0.4161], ["Ga", 0.5, 0.3333, 0.4161], ["Ga", 0.6667, 0.6667, 0.4161], ["Ga", 0.8333, 1.0, 0.4161], ["Ga", 0.6667, 0.1667, 0.4161], ["Ga", 0.8333, 0.5, 0.4161], ["Ga", 0.0, 0.8333, 0.4161], ["Ga", 1.0, 0.3333, 0.4161], ["N", 0.0, 0.5, 0.403], ["N", 0.1667, 0.8333, 0.403], ["N", 0.0, 0.0, 0.403], ["N", 0.1667, 0.3333, 0.403], ["N", 0.3333, 0.6667, 0.403], ["N", 0.3333, 0.1667, 0.403], ["N", 0.5, 0.5, 0.403], ["N", 0.6667, 0.8333, 0.403], ["N", 0.5, 0.0, 0.403], ["N", 0.6667, 0.3333, 0.403], ["N", 0.8333, 0.6667, 0.403], ["N", 0.8333, 0.1667, 0.403], ["Ga", 0.0, 0.5, 0.3628], ["Ga", 0.1667, 0.8333, 0.3628], ["Ga", 0.0, 0.0, 0.3628], ["Ga", 0.1667, 0.3333, 0.3628], ["Ga", 0.3333, 0.6667, 0.3628], ["Ga", 0.3333, 0.1667, 0.3628], ["Ga", 0.5, 0.5, 0.3628], ["Ga", 0.6667, 0.8333, 0.3628], ["Ga", 0.5, 0.0, 0.3628], ["Ga", 0.6667, 0.3333, 0.3628], ["Ga", 0.8333, 0.6667, 0.3628], ["Ga", 0.8333, 0.1667, 0.3628], ["N", 0.1667, 0.6667, 0.3497], ["N", 0.3333, 1.0, 0.3497], ["N", 0.1667, 0.1667, 0.3497], ["N", 0.3333, 0.5, 0.3497], ["N", 0.5, 0.8333, 0.3497], ["N", 0.5, 0.3333, 0.3497], ["N", 0.6667, 0.6667, 0.3497], ["N", 0.8333, 1.0, 0.3497], ["N", 0.6667, 0.1667, 0.3497], ["N", 0.8333, 0.5, 0.3497], ["N", 0.0, 0.8333, 0.3497], ["N", 1.0, 0.3333, 0.3497], ["H", 0.3333, 1.0, 0.3287], ["H", 0.1667, 0.1667, 0.3287], ["H", 0.3333, 0.5, 0.3287], ["H", 0.5, 0.8333, 0.3287], ["H", 0.6667, 0.6667, 0.3287], ["H", 0.6667, 0.1667, 0.3287], ["H", 0.8333, 0.5, 0.3287], ["H", 0.0, 0.8333, 0.3287], ["H", 1.0, 0.3333, 0.3287], ["Ga", 0.9991, 0.5011, 0.9991], ["Ga", 0.1685, 0.8342, 0.9948], ["Ga", 0.9949, 0.9972, 0.9958], ["Ga", 0.1657, 0.3298, 0.0008], ["Ga", 0.3313, 0.6613, 0.0009], ["Ga", 0.3378, 0.1681, 0.999], ["Ga", 0.5025, 0.5006, 0.0069], ["Ga", 0.6616, 0.8342, 0.9995], ["Ga", 0.4996, 0.9978, 0.0009], ["Ga", 0.6687, 0.3312, 0.9979], ["Ga", 0.8279, 0.6612, 0.9971], ["Ga", 0.8339, 0.165, 0.0108], ["N", 0.1661, 0.6675, 0.0121], ["N", 0.3325, 0.9991, 0.0123], ["N", 0.1655, 0.1617, 0.0118], ["N", 0.3324, 0.4956, 0.0144], ["N", 0.4951, 0.8301, 0.014], ["N", 0.5046, 0.334, 0.0133], ["N", 0.6668, 0.6706, 0.0135], ["N", 0.8322, 0.9959, 0.0139], ["N", 0.6651, 0.1643, 0.0145], ["N", 0.832, 0.4974, 0.0126], ["N", 0.9985, 0.8311, 0.01], ["N", 0.0012, 0.3349, 0.0142], ["Ga", 0.1665, 0.6683, 0.0524], ["Ga", 0.3317, 0.9986, 0.0525], ["Ga", 0.1661, 0.1647, 0.0523], ["Ga", 0.3325, 0.4999, 0.0545], ["Ga", 0.4996, 0.833, 0.0535], ["Ga", 0.5005, 0.3316, 0.0538], ["Ga", 0.669, 0.6687, 0.0538], ["Ga", 0.8339, 0.9962, 0.0542], ["Ga", 0.6636, 0.1666, 0.0546], ["Ga", 0.8331, 0.5, 0.0525], ["Ga", 0.0007, 0.8329, 0.0511], ["Ga", 0.0029, 0.337, 0.0546], ["N", 0.0, 0.5, 0.0665], ["N", 0.1667, 0.8333, 0.0665], ["N", 0.0, 0.0, 0.0665], ["N", 0.1667, 0.3333, 0.0665], ["N", 0.3333, 0.6667, 0.0665], ["N", 0.3333, 0.1667, 0.0665], ["N", 0.5, 0.5, 0.0665], ["N", 0.6667, 0.8333, 0.0665], ["N", 0.5, 0.0, 0.0665], ["N", 0.6667, 0.3333, 0.0665], ["N", 0.8333, 0.6667, 0.0665], ["N", 0.8333, 0.1667, 0.0665], ["Ga", 0.0, 0.5, 0.1067], ["Ga", 0.1667, 0.8333, 0.1067], ["Ga", 0.0, 0.0, 0.1067], ["Ga", 0.1667, 0.3333, 0.1067], ["Ga", 0.3333, 0.6667, 0.1067], ["Ga", 0.3333, 0.1667, 0.1067], ["Ga", 0.5, 0.5, 0.1067], ["Ga", 0.6667, 0.8333, 0.1067], ["Ga", 0.5, 0.0, 0.1067], ["Ga", 0.6667, 0.3333, 0.1067], ["Ga", 0.8333, 0.6667, 0.1067], ["Ga", 0.8333, 0.1667, 0.1067], ["N", 0.1667, 0.6667, 0.1198], ["N", 0.3333, 1.0, 0.1198], ["N", 0.1667, 0.1667, 0.1198], ["N", 0.3333, 0.5, 0.1198], ["N", 0.5, 0.8333, 0.1198], ["N", 0.5, 0.3333, 0.1198], ["N", 0.6667, 0.6667, 0.1198], ["N", 0.8333, 1.0, 0.1198], ["N", 0.6667, 0.1667, 0.1198], ["N", 0.8333, 0.5, 0.1198], ["N", 0.0, 0.8333, 0.1198], ["N", 1.0, 0.3333, 0.1198], ["Ga", 0.1667, 0.6667, 0.16], ["Ga", 0.3333, 1.0, 0.16], ["Ga", 0.1667, 0.1667, 0.16], ["Ga", 0.3333, 0.5, 0.16], ["Ga", 0.5, 0.8333, 0.16], ["Ga", 0.5, 0.3333, 0.16], ["Ga", 0.6667, 0.6667, 0.16], ["Ga", 0.8333, 1.0, 0.16], ["Ga", 0.6667, 0.1667, 0.16], ["Ga", 0.8333, 0.5, 0.16], ["Ga", 0.0, 0.8333, 0.16], ["Ga", 1.0, 0.3333, 0.16], ["N", 0.0, 0.5, 0.1731], ["N", 0.1667, 0.8333, 0.1731], ["N", 0.0, 0.0, 0.1731], ["N", 0.1667, 0.3333, 0.1731], ["N", 0.3333, 0.6667, 0.1731], ["N", 0.3333, 0.1667, 0.1731], ["N", 0.5, 0.5, 0.1731], ["N", 0.6667, 0.8333, 0.1731], ["N", 0.5, 0.0, 0.1731], ["N", 0.6667, 0.3333, 0.1731], ["N", 0.8333, 0.6667, 0.1731], ["N", 0.8333, 0.1667, 0.1731], ["Ga", 0.0, 0.5, 0.2133], ["Ga", 0.1667, 0.8333, 0.2133], ["Ga", 0.0, 0.0, 0.2133], ["Ga", 0.1667, 0.3333, 0.2133], ["Ga", 0.3333, 0.6667, 0.2133], ["Ga", 0.3333, 0.1667, 0.2133], ["Ga", 0.5, 0.5, 0.2133], ["Ga", 0.6667, 0.8333, 0.2133], ["Ga", 0.5, 0.0, 0.2133], ["Ga", 0.6667, 0.3333, 0.2133], ["Ga", 0.8333, 0.6667, 0.2133], ["Ga", 0.8333, 0.1667, 0.2133], ["N", 0.1667, 0.6667, 0.2265], ["N", 0.3333, 1.0, 0.2265], ["N", 0.1667, 0.1667, 0.2265], ["N", 0.3333, 0.5, 0.2265], ["N", 0.5, 0.8333, 0.2265], ["N", 0.5, 0.3333, 0.2265], ["N", 0.6667, 0.6667, 0.2265], ["N", 0.8333, 1.0, 0.2265], ["N", 0.6667, 0.1667, 0.2265], ["N", 0.8333, 0.5, 0.2265], ["N", 0.0, 0.8333, 0.2265], ["N", 1.0, 0.3333, 0.2265], ["H", 0.3333, 1.0, 0.2474], ["H", 0.1667, 0.1667, 0.2474], ["H", 0.3333, 0.5, 0.2474], ["H", 0.5, 0.8333, 0.2474], ["H", 0.6667, 0.6667, 0.2474], ["H", 0.6667, 0.1667, 0.2474], ["H", 0.8333, 0.5, 0.2474], ["H", 0.0, 0.8333, 0.2474], ["H", 1.0, 0.3333, 0.2474], ["O", 0.0454, 0.4801, 0.7968], ["Sr", 0.7958, 0.802, 0.9319], ["Zr", 0.1561, 0.4853, 0.9384], ["O", 0.4989, 0.9946, 0.6119], ["Zr", 0.4653, 0.8119, 0.94], ["O", 0.7758, 0.6242, 0.9618], ["O", 0.246, 0.6714, 0.9169], ["Sr", 0.9223, 0.6478, 0.7925], ["O", 0.6771, 0.8591, 0.614], ["O", 0.1036, 0.7143, 0.6908], ["O", 0.2805, 0.0549, 0.9111], ["O", 0.8558, 0.8463, 0.6638], ["Sr", 0.8682, 0.354, 0.8357], ["O", 0.1602, 0.8203, 0.8711], ["Zr", 0.9189, 0.7255, 0.8691], ["O", 0.7457, 0.2608, 0.7915], ["O", 0.7905, 0.5657, 0.7494], ["Sr", 0.648, 0.7242, 0.6923], ["Zr", 0.9212, 0.2981, 0.7718], ["O", 0.6421, 0.3312, 0.614], ["O", 0.9845, 0.4347, 0.7406], ["O", 0.16, 0.3423, 0.9639], ["Sr", 0.8826, 0.5137, 0.7091], ["Zr", 0.9123, 0.0495, 0.838], ["O", 0.9665, 0.1733, 0.8046], ["O", 0.0185, 0.8922, 0.7793], ["Zr", 0.5119, 0.849, 0.6376], ["Sr", 0.2618, 0.9881, 0.7078], ["O", 0.2795, 0.163, 0.813], ["O", 0.5242, 0.1333, 0.8416], ["O", 0.4729, 0.7687, 0.8506], ["Sr", 0.7912, 0.1666, 0.9442], ["O", 0.3691, 0.8819, 0.6586], ["O", 0.8861, 0.5785, 0.8416], ["O", 0.6371, 0.2004, 0.912], ["O", 0.3493, 0.3513, 0.6558], ["Zr", 0.338, 0.004, 0.6317], ["O", 0.9627, 0.9011, 0.848], ["O", 0.4982, 0.4544, 0.7241], ["O", 0.0099, 0.1706, 0.659], ["O", 0.98, 0.4841, 0.6158], ["Sr", 0.8173, 0.4821, 0.9311], ["O", 0.9757, 0.7237, 0.9107], ["O", 0.5839, 0.8118, 0.9107], ["O", 0.4066, 0.6596, 0.7952], ["O", 0.4424, 0.6758, 0.664], ["O", 0.4959, 0.1868, 0.6927], ["Sr", 0.2296, 0.695, 0.838], ["Sr", 0.8347, 0.944, 0.7703], ["O", 0.0109, 0.0154, 0.6147], ["Sr", 0.0073, 0.7628, 0.6481], ["O", 0.7001, 0.6672, 0.796], ["Sr", 0.5392, 0.3456, 0.8191], ["Zr", 0.215, 0.0015, 0.7881], ["Zr", 0.842, 0.985, 0.6418], ["O", 0.3376, 0.6358, 0.9635], ["O", 0.1142, 0.4509, 0.8538], ["Zr", 0.9624, 0.3388, 0.6426], ["Zr", 0.647, 0.4918, 0.6306], ["O", 0.5182, 0.0009, 0.9628], ["Sr", 0.5523, 0.0175, 0.8045], ["Sr", 0.0697, 0.3156, 0.7089], ["O", 0.6707, 0.9554, 0.6651], ["Zr", 0.3222, 0.5102, 0.6377], ["O", 0.6733, 0.7623, 0.7394], ["Sr", 0.2297, 0.6105, 0.7613], ["Sr", 0.6462, 0.084, 0.7054], ["O", 0.6457, 0.8486, 0.9628], ["Sr", 0.4751, 0.5958, 0.885], ["Zr", 0.1904, 0.8282, 0.9147], ["O", 0.8584, 0.1506, 0.8658], ["O", 0.7193, 0.924, 0.8184], ["Zr", 0.0716, 0.3124, 0.8813], ["O", 0.8486, 0.1668, 0.6164], ["O", 0.2613, 0.5561, 0.7152], ["O", 0.2385, 0.3976, 0.9078], ["O", 0.2731, 0.865, 0.7985], ["O", 0.3064, 0.1061, 0.7535], ["O", 0.175, 0.3374, 0.6138], ["Sr", 0.5861, 0.0044, 0.8766], ["O", 0.1678, 0.326, 0.7602], ["O", 0.837, 0.137, 0.7427], ["Zr", 0.1743, 0.1711, 0.6391], ["O", 0.8153, 0.6481, 0.6141], ["O", 0.2619, 0.2319, 0.7083], ["O", 0.4681, 0.5053, 0.8386], ["O", 0.7327, 0.6679, 0.8849], ["Zr", 0.2827, 0.7029, 0.6911], ["Zr", 0.3214, 0.2983, 0.7488], ["O", 0.1156, 0.1869, 0.8585], ["O", 0.9691, 0.0113, 0.9591], ["O", 0.1847, 0.8513, 0.6124], ["O", 0.2063, 0.0268, 0.6588], ["O", 0.9754, 0.3453, 0.9152], ["O", 0.3955, 0.8644, 0.7152], ["O", 0.4967, 0.5146, 0.6126], ["O", 0.321, 0.1625, 0.612], ["O", 0.1589, 0.4802, 0.6598], ["O", 0.8629, 0.3232, 0.6765], ["Sr", 0.2594, 0.0666, 0.8603], ["O", 0.0028, 0.4893, 0.9617], ["Zr", 0.6313, 0.5861, 0.758], ["Zr", 0.4552, 0.3368, 0.6901], ["Zr", 0.4711, 0.1199, 0.9357], ["O", 0.6683, 0.2881, 0.962], ["O", 0.6464, 0.502, 0.6717], ["O", 0.3729, 0.1946, 0.9622], ["Zr", 0.5536, 0.6971, 0.8209], ["Sr", 0.1826, 0.1732, 0.937], ["O", 0.3619, 0.6769, 0.6126], ["Sr", 0.2224, 0.3645, 0.8143], ["O", 0.1927, 0.8472, 0.9574], ["O", 0.4634, 0.4094, 0.7775], ["O", 0.4193, 0.9337, 0.915]]}, "structure_after_r2scan": {"lattice_angstrom": [[9.567, 5.524, 0.0], [-9.567, 5.524, 0.0], [0.0, 0.0, 48.701]], "sites_fractional": [["Ga", 0.997, 0.4993, 0.5785], ["Ga", 0.1675, 0.8341, 0.5748], ["Ga", 0.0017, 0.0021, 0.5766], ["Ga", 0.1651, 0.3341, 0.5755], ["Ga", 0.3349, 0.6698, 0.5751], ["Ga", 0.3343, 0.1708, 0.5742], ["Ga", 0.4981, 0.5035, 0.5743], ["Ga", 0.6694, 0.8363, 0.5761], ["Ga", 0.5038, 0.0023, 0.574], ["Ga", 0.6659, 0.3326, 0.5765], ["Ga", 0.8326, 0.6658, 0.5762], ["Ga", 0.8356, 0.1677, 0.5786], ["N", 0.1651, 0.6654, 0.5636], ["N", 0.3354, 0.0025, 0.5622], ["N", 0.1659, 0.1681, 0.5625], ["N", 0.331, 0.5011, 0.5623], ["N", 0.5026, 0.8348, 0.5622], ["N", 0.5009, 0.3368, 0.5623], ["N", 0.668, 0.6698, 0.5628], ["N", 0.8357, 0.0027, 0.5634], ["N", 0.6711, 0.1695, 0.5634], ["N", 0.833, 0.4998, 0.5632], ["N", 0.9993, 0.8339, 0.5635], ["N", 0.999, 0.3345, 0.5637], ["Ga", 0.1657, 0.6655, 0.5232], ["Ga", 0.3336, 0.0003, 0.5224], ["Ga", 0.1661, 0.1668, 0.5226], ["Ga", 0.3326, 0.4998, 0.5225], ["Ga", 0.5007, 0.8333, 0.5225], ["Ga", 0.5007, 0.3339, 0.5225], ["Ga", 0.6674, 0.6676, 0.5228], ["Ga", 0.8338, 0.001, 0.5233], ["Ga", 0.6685, 0.1678, 0.5231], ["Ga", 0.8337, 0.4999, 0.5233], ["Ga", 0.9994, 0.8335, 0.5231], ["Ga", 0.9993, 0.3335, 0.5235], ["N", 0.0, 0.5, 0.5096], ["N", 0.1667, 0.8333, 0.5096], ["N", 0.0, 0.0, 0.5096], ["N", 0.1667, 0.3333, 0.5096], ["N", 0.3333, 0.6667, 0.5096], ["N", 0.3333, 0.1667, 0.5096], ["N", 0.5, 0.5, 0.5096], ["N", 0.6667, 0.8333, 0.5096], ["N", 0.5, 0.0, 0.5096], ["N", 0.6667, 0.3333, 0.5096], ["N", 0.8333, 0.6667, 0.5096], ["N", 0.8333, 0.1667, 0.5096], ["Ga", 0.0, 0.5, 0.4695], ["Ga", 0.1667, 0.8333, 0.4695], ["Ga", 0.0, 0.0, 0.4695], ["Ga", 0.1667, 0.3333, 0.4695], ["Ga", 0.3333, 0.6667, 0.4695], ["Ga", 0.3333, 0.1667, 0.4695], ["Ga", 0.5, 0.5, 0.4695], ["Ga", 0.6667, 0.8333, 0.4695], ["Ga", 0.5, 0.0, 0.4695], ["Ga", 0.6667, 0.3333, 0.4695], ["Ga", 0.8333, 0.6667, 0.4695], ["Ga", 0.8333, 0.1667, 0.4695], ["N", 0.1667, 0.6667, 0.4563], ["N", 0.3333, 1.0, 0.4563], ["N", 0.1667, 0.1667, 0.4563], ["N", 0.3333, 0.5, 0.4563], ["N", 0.5, 0.8333, 0.4563], ["N", 0.5, 0.3333, 0.4563], ["N", 0.6667, 0.6667, 0.4563], ["N", 0.8333, 1.0, 0.4563], ["N", 0.6667, 0.1667, 0.4563], ["N", 0.8333, 0.5, 0.4563], ["N", 0.0, 0.8333, 0.4563], ["N", 1.0, 0.3333, 0.4563], ["Ga", 0.1667, 0.6667, 0.4161], ["Ga", 0.3333, 1.0, 0.4161], ["Ga", 0.1667, 0.1667, 0.4161], ["Ga", 0.3333, 0.5, 0.4161], ["Ga", 0.5, 0.8333, 0.4161], ["Ga", 0.5, 0.3333, 0.4161], ["Ga", 0.6667, 0.6667, 0.4161], ["Ga", 0.8333, 1.0, 0.4161], ["Ga", 0.6667, 0.1667, 0.4161], ["Ga", 0.8333, 0.5, 0.4161], ["Ga", 0.0, 0.8333, 0.4161], ["Ga", 1.0, 0.3333, 0.4161], ["N", 0.0, 0.5, 0.403], ["N", 0.1667, 0.8333, 0.403], ["N", 0.0, 0.0, 0.403], ["N", 0.1667, 0.3333, 0.403], ["N", 0.3333, 0.6667, 0.403], ["N", 0.3333, 0.1667, 0.403], ["N", 0.5, 0.5, 0.403], ["N", 0.6667, 0.8333, 0.403], ["N", 0.5, 0.0, 0.403], ["N", 0.6667, 0.3333, 0.403], ["N", 0.8333, 0.6667, 0.403], ["N", 0.8333, 0.1667, 0.403], ["Ga", 0.0, 0.5, 0.3628], ["Ga", 0.1667, 0.8333, 0.3628], ["Ga", 0.0, 0.0, 0.3628], ["Ga", 0.1667, 0.3333, 0.3628], ["Ga", 0.3333, 0.6667, 0.3628], ["Ga", 0.3333, 0.1667, 0.3628], ["Ga", 0.5, 0.5, 0.3628], ["Ga", 0.6667, 0.8333, 0.3628], ["Ga", 0.5, 0.0, 0.3628], ["Ga", 0.6667, 0.3333, 0.3628], ["Ga", 0.8333, 0.6667, 0.3628], ["Ga", 0.8333, 0.1667, 0.3628], ["N", 0.1667, 0.6667, 0.3497], ["N", 0.3333, 1.0, 0.3497], ["N", 0.1667, 0.1667, 0.3497], ["N", 0.3333, 0.5, 0.3497], ["N", 0.5, 0.8333, 0.3497], ["N", 0.5, 0.3333, 0.3497], ["N", 0.6667, 0.6667, 0.3497], ["N", 0.8333, 1.0, 0.3497], ["N", 0.6667, 0.1667, 0.3497], ["N", 0.8333, 0.5, 0.3497], ["N", 0.0, 0.8333, 0.3497], ["N", 1.0, 0.3333, 0.3497], ["H", 0.3333, 1.0, 0.3287], ["H", 0.1667, 0.1667, 0.3287], ["H", 0.3333, 0.5, 0.3287], ["H", 0.5, 0.8333, 0.3287], ["H", 0.6667, 0.6667, 0.3287], ["H", 0.6667, 0.1667, 0.3287], ["H", 0.8333, 0.5, 0.3287], ["H", 0.0, 0.8333, 0.3287], ["H", 1.0, 0.3333, 0.3287], ["Ga", 0.9985, 0.5, 0.9982], ["Ga", 0.1703, 0.8352, 0.9951], ["Ga", 0.996, 0.9983, 0.9963], ["Ga", 0.1663, 0.3305, 0.0002], ["Ga", 0.3316, 0.6618, 0.0005], ["Ga", 0.3377, 0.168, 0.9991], ["Ga", 0.5033, 0.5017, 0.0062], ["Ga", 0.661, 0.833, 1.0], ["Ga", 0.5006, 0.9987, 0.0006], ["Ga", 0.6684, 0.3336, 0.9979], ["Ga", 0.8283, 0.6622, 0.9976], ["Ga", 0.8339, 0.1645, 0.0105], ["N", 0.1653, 0.6662, 0.0118], ["N", 0.3342, 0.0001, 0.0125], ["N", 0.1663, 0.1631, 0.012], ["N", 0.333, 0.4962, 0.0141], ["N", 0.4947, 0.8306, 0.0141], ["N", 0.5042, 0.3349, 0.0134], ["N", 0.667, 0.6704, 0.014], ["N", 0.8318, 0.9957, 0.014], ["N", 0.6662, 0.1662, 0.0143], ["N", 0.8332, 0.4983, 0.0125], ["N", 0.9999, 0.832, 0.0103], ["N", 0.0014, 0.3346, 0.0139], ["Ga", 0.1661, 0.6679, 0.0521], ["Ga", 0.332, 0.9988, 0.0524], ["Ga", 0.1663, 0.1652, 0.0522], ["Ga", 0.3326, 0.5, 0.0541], ["Ga", 0.4991, 0.8331, 0.0534], ["Ga", 0.5004, 0.3319, 0.0536], ["Ga", 0.6687, 0.6684, 0.0538], ["Ga", 0.8338, 0.9963, 0.0541], ["Ga", 0.6636, 0.1667, 0.0543], ["Ga", 0.8335, 0.5001, 0.0523], ["Ga", 0.0008, 0.833, 0.0511], ["Ga", 0.003, 0.3371, 0.0542], ["N", 0.0, 0.5, 0.0665], ["N", 0.1667, 0.8333, 0.0665], ["N", 0.0, 0.0, 0.0665], ["N", 0.1667, 0.3333, 0.0665], ["N", 0.3333, 0.6667, 0.0665], ["N", 0.3333, 0.1667, 0.0665], ["N", 0.5, 0.5, 0.0665], ["N", 0.6667, 0.8333, 0.0665], ["N", 0.5, 0.0, 0.0665], ["N", 0.6667, 0.3333, 0.0665], ["N", 0.8333, 0.6667, 0.0665], ["N", 0.8333, 0.1667, 0.0665], ["Ga", 0.0, 0.5, 0.1067], ["Ga", 0.1667, 0.8333, 0.1067], ["Ga", 0.0, 0.0, 0.1067], ["Ga", 0.1667, 0.3333, 0.1067], ["Ga", 0.3333, 0.6667, 0.1067], ["Ga", 0.3333, 0.1667, 0.1067], ["Ga", 0.5, 0.5, 0.1067], ["Ga", 0.6667, 0.8333, 0.1067], ["Ga", 0.5, 0.0, 0.1067], ["Ga", 0.6667, 0.3333, 0.1067], ["Ga", 0.8333, 0.6667, 0.1067], ["Ga", 0.8333, 0.1667, 0.1067], ["N", 0.1667, 0.6667, 0.1198], ["N", 0.3333, 1.0, 0.1198], ["N", 0.1667, 0.1667, 0.1198], ["N", 0.3333, 0.5, 0.1198], ["N", 0.5, 0.8333, 0.1198], ["N", 0.5, 0.3333, 0.1198], ["N", 0.6667, 0.6667, 0.1198], ["N", 0.8333, 1.0, 0.1198], ["N", 0.6667, 0.1667, 0.1198], ["N", 0.8333, 0.5, 0.1198], ["N", 0.0, 0.8333, 0.1198], ["N", 1.0, 0.3333, 0.1198], ["Ga", 0.1667, 0.6667, 0.16], ["Ga", 0.3333, 1.0, 0.16], ["Ga", 0.1667, 0.1667, 0.16], ["Ga", 0.3333, 0.5, 0.16], ["Ga", 0.5, 0.8333, 0.16], ["Ga", 0.5, 0.3333, 0.16], ["Ga", 0.6667, 0.6667, 0.16], ["Ga", 0.8333, 1.0, 0.16], ["Ga", 0.6667, 0.1667, 0.16], ["Ga", 0.8333, 0.5, 0.16], ["Ga", 0.0, 0.8333, 0.16], ["Ga", 1.0, 0.3333, 0.16], ["N", 0.0, 0.5, 0.1731], ["N", 0.1667, 0.8333, 0.1731], ["N", 0.0, 0.0, 0.1731], ["N", 0.1667, 0.3333, 0.1731], ["N", 0.3333, 0.6667, 0.1731], ["N", 0.3333, 0.1667, 0.1731], ["N", 0.5, 0.5, 0.1731], ["N", 0.6667, 0.8333, 0.1731], ["N", 0.5, 0.0, 0.1731], ["N", 0.6667, 0.3333, 0.1731], ["N", 0.8333, 0.6667, 0.1731], ["N", 0.8333, 0.1667, 0.1731], ["Ga", 0.0, 0.5, 0.2133], ["Ga", 0.1667, 0.8333, 0.2133], ["Ga", 0.0, 0.0, 0.2133], ["Ga", 0.1667, 0.3333, 0.2133], ["Ga", 0.3333, 0.6667, 0.2133], ["Ga", 0.3333, 0.1667, 0.2133], ["Ga", 0.5, 0.5, 0.2133], ["Ga", 0.6667, 0.8333, 0.2133], ["Ga", 0.5, 0.0, 0.2133], ["Ga", 0.6667, 0.3333, 0.2133], ["Ga", 0.8333, 0.6667, 0.2133], ["Ga", 0.8333, 0.1667, 0.2133], ["N", 0.1667, 0.6667, 0.2265], ["N", 0.3333, 1.0, 0.2265], ["N", 0.1667, 0.1667, 0.2265], ["N", 0.3333, 0.5, 0.2265], ["N", 0.5, 0.8333, 0.2265], ["N", 0.5, 0.3333, 0.2265], ["N", 0.6667, 0.6667, 0.2265], ["N", 0.8333, 1.0, 0.2265], ["N", 0.6667, 0.1667, 0.2265], ["N", 0.8333, 0.5, 0.2265], ["N", 0.0, 0.8333, 0.2265], ["N", 1.0, 0.3333, 0.2265], ["H", 0.3333, 1.0, 0.2474], ["H", 0.1667, 0.1667, 0.2474], ["H", 0.3333, 0.5, 0.2474], ["H", 0.5, 0.8333, 0.2474], ["H", 0.6667, 0.6667, 0.2474], ["H", 0.6667, 0.1667, 0.2474], ["H", 0.8333, 0.5, 0.2474], ["H", 0.0, 0.8333, 0.2474], ["H", 1.0, 0.3333, 0.2474], ["O", 0.0374, 0.4789, 0.797], ["Sr", 0.799, 0.8066, 0.9329], ["Zr", 0.1589, 0.4871, 0.9373], ["O", 0.498, 0.9945, 0.6121], ["Zr", 0.4706, 0.8131, 0.9399], ["O", 0.7707, 0.6251, 0.9628], ["O", 0.2489, 0.6752, 0.9172], ["Sr", 0.9173, 0.6432, 0.794], ["O", 0.6765, 0.858, 0.6142], ["O", 0.1029, 0.7126, 0.6915], ["O", 0.2883, 0.0588, 0.9115], ["O", 0.8567, 0.8473, 0.6642], ["Sr", 0.8764, 0.3592, 0.837], ["O", 0.1583, 0.8214, 0.872], ["Zr", 0.9209, 0.7224, 0.872], ["O", 0.7387, 0.273, 0.794], ["O", 0.7921, 0.5663, 0.7498], ["Sr", 0.6477, 0.722, 0.6926], ["Zr", 0.908, 0.2943, 0.7734], ["O", 0.6417, 0.3315, 0.6139], ["O", 0.9778, 0.4235, 0.7408], ["O", 0.16, 0.3425, 0.9634], ["Sr", 0.8798, 0.5089, 0.7097], ["Zr", 0.9066, 0.0476, 0.8387], ["O", 0.9586, 0.1766, 0.8053], ["O", 0.0148, 0.8902, 0.7838], ["Zr", 0.512, 0.8489, 0.6378], ["Sr", 0.2595, 0.9865, 0.7075], ["O", 0.2831, 0.1592, 0.813], ["O", 0.5156, 0.121, 0.8422], ["O", 0.4737, 0.7591, 0.8521], ["Sr", 0.8066, 0.1978, 0.944], ["O", 0.368, 0.8807, 0.6586], ["O", 0.9018, 0.5852, 0.8434], ["O", 0.6408, 0.2116, 0.9117], ["O", 0.3501, 0.3511, 0.6554], ["Zr", 0.3352, 0.001, 0.6317], ["O", 0.9257, 0.8864, 0.8538], ["O", 0.4991, 0.4533, 0.7238], ["O", 0.0098, 0.1695, 0.6591], ["O", 0.9811, 0.4854, 0.6159], ["Sr", 0.8034, 0.4928, 0.9287], ["O", 0.9854, 0.74, 0.9137], ["O", 0.5868, 0.8068, 0.9107], ["O", 0.3899, 0.6407, 0.7977], ["O", 0.4423, 0.6753, 0.6641], ["O", 0.495, 0.1859, 0.6931], ["Sr", 0.2314, 0.6933, 0.8382], ["Sr", 0.8274, 0.9364, 0.7716], ["O", 0.0104, 0.0151, 0.6148], ["Sr", 0.0053, 0.759, 0.6486], ["O", 0.6965, 0.6673, 0.7957], ["Sr", 0.5434, 0.3375, 0.8183], ["Zr", 0.2155, 0.998, 0.7883], ["Zr", 0.8421, 0.9851, 0.6421], ["O", 0.3374, 0.6371, 0.9634], ["O", 0.1244, 0.4488, 0.8528], ["Zr", 0.9639, 0.339, 0.6425], ["Zr", 0.6456, 0.4913, 0.6308], ["O", 0.5257, 0.0046, 0.963], ["Sr", 0.5546, 0.0187, 0.8038], ["Sr", 0.0741, 0.3198, 0.7087], ["O", 0.6704, 0.9546, 0.6652], ["Zr", 0.3225, 0.5101, 0.6379], ["O", 0.6694, 0.7581, 0.7397], ["Sr", 0.223, 0.6027, 0.7621], ["Sr", 0.6411, 0.0801, 0.7063], ["O", 0.642, 0.84, 0.9636], ["Sr", 0.4867, 0.5868, 0.8858], ["Zr", 0.1972, 0.8341, 0.9153], ["O", 0.8605, 0.1537, 0.866], ["O", 0.7135, 0.9217, 0.8189], ["Zr", 0.0805, 0.3121, 0.8805], ["O", 0.8487, 0.1665, 0.6164], ["O", 0.262, 0.558, 0.7155], ["O", 0.2441, 0.3991, 0.9078], ["O", 0.2794, 0.8658, 0.7979], ["O", 0.2953, 0.0992, 0.7529], ["O", 0.1734, 0.3373, 0.614], ["Sr", 0.589, 0.0016, 0.8765], ["O", 0.1679, 0.3224, 0.76], ["O", 0.8081, 0.1242, 0.7473], ["Zr", 0.1747, 0.1709, 0.6394], ["O", 0.814, 0.648, 0.6142], ["O", 0.2607, 0.2321, 0.7077], ["O", 0.4777, 0.5016, 0.8391], ["O", 0.7335, 0.6265, 0.8911], ["Zr", 0.2826, 0.7035, 0.6913], ["Zr", 0.3204, 0.2951, 0.7485], ["O", 0.1139, 0.1784, 0.858], ["O", 0.9713, 0.014, 0.9599], ["O", 0.1812, 0.848, 0.6125], ["O", 0.205, 0.0257, 0.6588], ["O", 0.9842, 0.3524, 0.9131], ["O", 0.3944, 0.8653, 0.715], ["O", 0.496, 0.5145, 0.6125], ["O", 0.3206, 0.1609, 0.6121], ["O", 0.1593, 0.4788, 0.6601], ["O", 0.8652, 0.323, 0.6764], ["Sr", 0.2733, 0.0698, 0.8606], ["O", 0.9932, 0.4755, 0.9608], ["Zr", 0.63, 0.5821, 0.758], ["Zr", 0.4549, 0.3359, 0.69], ["Zr", 0.477, 0.1245, 0.9361], ["O", 0.6633, 0.2947, 0.9618], ["O", 0.6474, 0.5022, 0.6716], ["O", 0.3695, 0.1913, 0.9624], ["Zr", 0.5483, 0.6902, 0.8214], ["Sr", 0.1823, 0.1715, 0.9364], ["O", 0.3611, 0.6769, 0.6128], ["Sr", 0.2249, 0.3608, 0.8136], ["O", 0.2019, 0.8505, 0.9582], ["O", 0.4635, 0.4041, 0.7773], ["O", 0.4286, 0.9385, 0.9152]]}, "definitions": "The barrier for holes is the channel's valence edge less the insulator's, and that for electrons is the insulator's conduction edge less the channel's. By our own rule, the glass's valence edge passes over one filled level for every 20 anions, which in oxides usually puts it 0.2 to 0.7 eV under the highest, and with nitrogen can put it further. Its conduction edge passes over up to as many empty levels that are spread over fewer than ten atoms.", "run_times": ["r²SCAN and HSE06 on the channel's crystal (4 atoms): 11 s on 16 vCPUs (Intel Xeon).", "melt, quench and vibrations of the glass with PET-MAD, 6 runs (100 atoms): 1,918 to 2,003 s each on 4 vCPUs (AMD EPYC).", "r²SCAN relaxation of the glass in the DFT code, 6 runs (100 atoms): 253 to 902 s each on 16 vCPUs (AMD EPYC, Intel Xeon).", "levels of the glass in the DFT code, once with HSE06 and twice with dielectric-dependent PBE0, 6 runs (100 atoms): 263 to 706 s each on 16 vCPUs (AMD EPYC, Intel Xeon).", "melt and quench of the insulator on the channel with PET-MAD, 10 runs (282 atoms): 787 to 1,663 s each on 16 vCPUs (AMD EPYC, Intel Xeon).", "r²SCAN relaxation of the stack in the DFT code, 10 runs (372 atoms): 418 to 1,068 s each on 16 vCPUs (AMD EPYC, Intel Xeon)."]}